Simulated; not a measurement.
{"formula": "IrSb3S6", "space_group": "P2_1/m", "property": "orbital make-up of the electronic states", "method": {"name": "r²SCAN+rVV10, with Löwdin's projections of the states", "program": "our DFT code", "known_error": "In our tests on 61 crystals, our DFT code and VASP agreed within 0.05 eV on a centre and 1 point on a share nine times in ten, but another choice of orbitals often changes a share by 10 to 60% of itself, and typically moves a centre by 0.1 eV, or by 0.3 for an early metal's d and 0.7 for a metal's p."}, "notes": ["Our DFT code projects the states on free atoms' orbitals, made orthogonal by Löwdin's method, and our own script averages over energy, so counts and shares are approximate.", "A shell's centre is the mean energy of the middle 80% of its filled states, over all its element's atoms, and its marks are the means around their 10% and 90% points. Its count includes its share of the bonds, so a formally empty shell has one too.", "Energies are from the valence-band top, and states are counted down to −12 eV, or −17 for Sb 5s, Sb 5p and S 3p. A shell may have gaps between its marks, so its centre is a mean and needn't be a level. Weight in a distant band can pull a mark far out, and the centre too.", "The shares of the highest filled and the lowest empty state are means over any states that are degenerate with them. Those within 0.3 eV can differ, since a flatter band nearby can outweigh that state.", "The rest of the states lies in shells that aren't named, such as most elements' outer s, or in no orbital, as between the atoms. Most metals' empty p shells aren't projected on, so their neighbours' counts and shares take in part of that weight.", "These states are calculated without spin–orbit coupling, which would split Ir 5d and Sb 5p.", "The remaining notes are on the crystal's structure and ground state.", "Without spin–orbit coupling, a narrow gap in r²SCAN+rVV10 of a compound of Sb, Te, Hg or Tl can be too wide as well as too narrow."], "values": {"filled_shells": {"Ir 5d": {"electrons_per_atom": 7.6, "centre_eV": -2.96, "lower_mark_eV": -6.0, "upper_mark_eV": -1.0}, "Sb 5s": {"electrons_per_atom": 1.9, "centre_eV": -8.82, "lower_mark_eV": -14.1, "upper_mark_eV": -2.1}, "Sb 5p": {"electrons_per_atom": 2.4, "centre_eV": null, "lower_mark_eV": null, "upper_mark_eV": -1.7}, "S 3p": {"electrons_per_atom": 4.5, "centre_eV": -3.71, "lower_mark_eV": -7.0, "upper_mark_eV": -1.3}}, "shares_within_0.3_eV_of_the_valence_band_top_percent": {"S 3p": 50, "Ir 5d": 25, "Sb 5p": 11, "Sb 5s": 9, "the rest": 5}, "shares_within_0.3_eV_of_the_conduction_band_bottom_percent": {"Sb 5p": 42, "S 3p": 24, "Ir 5d": 19, "Sb 5s": 1, "the rest": 15}, "shares_of_the_highest_filled_state_percent": {"S 3p": 52, "Ir 5d": 22, "Sb 5s": 11, "Sb 5p": 10, "the rest": 5}, "shares_of_the_lowest_empty_state_percent": {"Sb 5p": 31, "Ir 5d": 28, "S 3p": 25, "Sb 5s": 1, "the rest": 14}}, "structure": {"cell": {"a": 8.81, "b": 3.704, "c": 13.868, "beta": 92.99}, "sites": [["Ir", "2e", 0.1659, 0.25, 0.0427], ["Sb", "2e", 0.3196, 0.25, 0.5308], ["Sb", "2e", 0.4943, 0.25, 0.8523], ["Sb", "2e", 0.9654, 0.25, 0.2831], ["S", "2e", 0.3201, 0.25, 0.1878], ["S", "2e", 0.5873, 0.25, 0.5921], ["S", "2e", 0.6763, 0.25, 0.0049], ["S", "2e", 0.692, 0.25, 0.3196], ["S", "2e", 0.9578, 0.25, 0.6038], ["S", "2e", 0.9874, 0.25, 0.9098]], "relaxed_in": "r²SCAN+rVV10", "starting_structure": "a calculated one from the Alexandria database"}, "ground_state": {"method": "r²SCAN+rVV10", "program": "our DFT code", "energy_above_hull_meV_per_atom": 60, "magnetic_order": "none"}, "notes_on_the_results": {"notes": ["Part of Sb 5p lies far down, among the s bands, which pull its lower mark down to −12.9 eV, and can pull its centre too, which comes out at −4.98 eV, so neither is given as a value."]}, "run_times": {"this_property": ["Our DFT code, r²SCAN+rVV10 single point with density of states (20 atoms, 96 k-points, 420-point k-mesh for the density of states): 58 s on 16 vCPUs (AMD EPYC)."]}}